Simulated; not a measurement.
{"formula": "HfTcFeSb", "space_group": "F-43m", "property": "orbital make-up of the electronic states", "method": {"name": "r²SCAN, with Löwdin's projections of the states", "program": "our DFT code", "known_error": "In our tests on 61 crystals, our DFT code and VASP agreed within 0.05 eV on a centre and 1 point on a share nine times in ten, but another choice of orbitals often changes a share by 10 to 60% of itself, and typically moves a centre by 0.1 eV, or by 0.3 for an early metal's d and 0.7 for a metal's p."}, "notes": ["Our DFT code projects the states on free atoms' orbitals, made orthogonal by Löwdin's method, and our own script averages over energy, so counts and shares are approximate.", "A shell's centre is the mean energy of the middle 80% of its filled states, over all its element's atoms, and its marks are the means around their 10% and 90% points. Its count includes its share of the bonds, so a formally empty shell has one too.", "Energies are from the valence-band top, and states are counted down to −12 eV, or −17 for Hf 5d, Sb 5s and Sb 5p. A shell may have gaps between its marks, so its centre is a mean and needn't be a level. Weight in a distant band can pull a mark far out, and the centre too.", "The shares of the highest filled and the lowest empty state are means over any states that are degenerate with them. Those within 0.3 eV can differ, since a flatter band nearby can outweigh that state.", "The rest of the states lies in shells that aren't named, such as most elements' outer s, or in no orbital, as between the atoms. Most metals' empty p shells aren't projected on, so their neighbours' counts and shares take in part of that weight.", "These states are calculated without spin–orbit coupling, which would split Hf 5d and Sb 5p.", "The remaining notes are on the crystal's structure and ground state.", "r²SCAN puts the magnetic metals Cr, Fe and Co too low in energy beside many of their compounds, so one that has been made can seem unstable, most of all where that element is among its competing phases."], "caution": "The crystal's structure or ground state is in some doubt; see the notes after the results.", "structure": {"cell": {"a": 6.31}, "sites": [["Hf", "4a", 0, 0, 0], ["Tc", "4c", 0.25, 0.25, 0.25], ["Fe", "4d", 0.75, 0.75, 0.75], ["Sb", "4b", 0.5, 0.5, 0.5]], "relaxed_in": "r²SCAN", "starting_structure": "a calculated one from the Open Quantum Materials Database"}, "values": {"filled_shells": {"Hf 5d": {"electrons_per_atom": 3.2, "centre_eV": -3.02, "lower_mark_eV": -7.0, "upper_mark_eV": -1.5}, "Tc 4d": {"electrons_per_atom": 6.5, "centre_eV": -2.37, "lower_mark_eV": -5.2, "upper_mark_eV": -1.0}, "Fe 3d": {"electrons_per_atom": 7.1, "centre_eV": -1.7, "lower_mark_eV": -3.5, "upper_mark_eV": -0.8}, "Sb 5s": {"electrons_per_atom": 1.4, "centre_eV": -11.33, "lower_mark_eV": -12.0, "upper_mark_eV": -8.4}, "Sb 5p": {"electrons_per_atom": 3.3, "centre_eV": -5.19, "lower_mark_eV": -6.8, "upper_mark_eV": -2.8}}, "shares_within_0.3_eV_of_the_valence_band_top_percent": {"Fe 3d": 44, "Tc 4d": 23, "Hf 5d": 23, "Sb 5p": 2, "the rest": 8}, "shares_within_0.3_eV_of_the_conduction_band_bottom_percent": {"Fe 3d": 58, "Tc 4d": 24, "Hf 5d": 8, "Sb 5p": 6, "Sb 5s": 1, "the rest": 4}, "shares_of_the_highest_filled_state_percent": {"Fe 3d": 38, "Hf 5d": 33, "Tc 4d": 18, "the rest": 10}, "shares_of_the_lowest_empty_state_percent": {"Fe 3d": 66, "Tc 4d": 30, "Hf 5d": 4}}, "ground_state": {"method": "r²SCAN", "program": "our DFT code", "energy_above_hull_meV_per_atom": 169, "magnetic_order": "none"}, "notes_on_the_results": {"notes": ["The remaining notes are on the crystal's structure and ground state.", "Without spin–orbit coupling, a narrow gap in r²SCAN of a compound of Sb, Te, Hg or Tl can be too wide as well as too narrow."]}, "run_times": {"this_property": ["Our DFT code, r²SCAN single point with density of states (4 atoms, 8×8×8 k-mesh, 15×15×15 k-mesh for the density of states): 24 s on 4 vCPUs (Intel Xeon)."]}}